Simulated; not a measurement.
{"formula": "Ru2Al3", "space_group": "I4/mmm", "property": "vacancy", "of": {"defect": "Al vacancy", "site": ["Al", "4e", 0, 0, 0.1939], "charge": 0}, "method": {"name": "r²SCAN supercell, relaxed in a fixed cell", "program": "dft", "known_error": "In 25 pure metals the vacancy's energy was 0.3 eV from the measured one on average and up to 1.1 eV off; no alloy or metallic compound was checked, and of magnetic compounds only two oxides, whose O vacancies were 0.3 and 0.9 eV too high."}, "notes": ["It is in a supercell of 60 atoms that repeats every 9.7 Å.", "In the compound the chemical potential of Al is at most its element's, and wherever it is lower, the vacancy costs less by as much.", "An element's sites are numbered in the order in which the structure lists them."], "values": {"formation_energy_with_its_atom_put_in_its_element_eV": 3.26, "the_same_with_no_atom_moved_eV": 3.7, "element_as": "fcc Al (space group Fm-3m)", "change_of_net_moment_muB": 0.0}, "structure": {"cell": {"a": 3.077, "c": 14.282}, "sites": [["Ru", "4e", 0, 0, 0.3942], ["Al", "2a", 0, 0, 0], ["Al", "4e", 0, 0, 0.1939]], "relaxed_in": "r²SCAN", "starting_structure": "a calculated one from the Materials Project"}, "ground_state": {"method": "r²SCAN", "program": "dft", "energy_above_hull_meV_per_atom": 0, "magnetic_order": "none"}, "notes_on_the_results": {"notes": ["Of the sites that DFT relaxed, the cheapest is Al2.", "Relaxing moves the nearest atoms: 5 Ru by between 0.05 Å inwards and 0.22 Å outwards; 5 Al by up to 0.14 Å inwards.", "A learned potential (PET-OMat) gave DFT its first guess, and found no other low minimum by pushing the atoms around this vacancy. A further site was relaxed only with that potential, which puts Al1 higher, though it can misrank them."]}, "run_times": {"this_property": ["The learned potential PET-OMat, relaxations of a supercell with a vacancy (59 atoms, 2 defect positions): 21 s on 16 vCPUs (Intel Xeon).", "r²SCAN relaxation in a fixed cell, 2 runs (24 k-points, 4 steps): 91 s (60 atoms) and 2.3 min (59 atoms) on 16 vCPUs (AMD EPYC).", "r²SCAN single point, 5 runs: from 9 s (5 atoms, 2,100 k-points) to 2.8 min (59 atoms, 175 k-points) on 16 vCPUs, summing to 7.3 min.", "r²SCAN single point (5 atoms, 288 k-points): 4 s on 4 vCPUs (Intel Xeon).", "Together these used 3.1 vCPU-hours.", "Its runs, timed or not, include those on the perfect crystal, but not any shared ones behind its element's energy."]}}